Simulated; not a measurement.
{"formula": "NaV2O5", "space_group": "Pmmn", "property": "relaxed structure and ground state", "method": {"name": "r²SCAN+D3", "program": "dft", "in_general": "The crystal is relaxed with density functional theory in a plane-wave PAW code, using r²SCAN+D3, with spin. That is r²SCAN, a meta-GGA functional, with the D3(BJ) correction for dispersion forces. DFT starts from a learned potential's guess (PET-MAD or PET-OMat) where that lies near the starting structure, and from the starting structure too where the guess goes far. A few collinear magnetic orders are tried wherever a moment survives, and the relaxation keeps the starting symmetry unless such an order lowers it. All this is at 0 K, for perfectly ordered crystals, without zero-point energy, spin–orbit coupling or a Hubbard U. D3 adds an attraction between pairs of atoms, whose strength goes by their elements and their numbers of neighbours. It is used with Becke–Johnson damping and without its three-body term. D4 has one, but its pair terms differ too, since they depend on charges and have other fitted numbers. In the binding between layers, chains or molecules, that difference outweighed the triples in about half of 38 crystals that we compared. For some elements the pairs' strength can change abruptly with the number of neighbours, which put steps of up to 75 meV per atom in the energies of their measured crystals as we scaled the cells. Such steps turned up with Cr, Mn, Fe, Co, Ni, Ge, Mo, Tc, Ru, Pd, In, Sn, W, Re, Tl and Pb, though seldom with some of them."}, "values": {"volume_Å3_per_atom": 11.77, "density_g_per_cm3": 3.61, "formation_energy_eV_per_atom": -2.57, "band_gap_eV": 0.89, "least_direct_gap_eV": 0.91, "magnetic_order": "antiferromagnetic", "net_spin_moment_μB_per_formula_unit": 0.0, "largest_atomic_spin_moment_μB": 0.35}, "structure": {"origin_choice": 2, "cell": {"a": 3.587, "b": 11.219, "c": 4.677}, "sites": [["Na", "2a", 0.25, 0.25, 0.1429], ["V", "4e", 0.25, 0.598, 0.3859], ["O", "2b", 0.25, 0.75, 0.5105], ["O", "4e", 0.25, 0.0727, 0.4906], ["O", "4e", 0.25, 0.6138, 0.044]], "relaxed_in": "r²SCAN+D3", "starting_structure": "a measured one from the Crystallography Open Database", "before_relaxation": {"space_group": "Pmmn", "origin_choice": 2, "cell": {"a": 3.61, "b": 11.311, "c": 4.8}, "sites": [["Na", "2a", 0.25, 0.25, 0.1408], ["V", "4e", 0.25, 0.5979, 0.3922], ["O", "2b", 0.25, 0.75, 0.5195], ["O", "4e", 0.25, 0.073, 0.4877], ["O", "4e", 0.25, 0.6145, 0.058]]}}, "measured": ["Measured at 295 K: a = 3.610 Å, b = 11.311 Å and c = 4.800 Å (Meetsma et al., Acta Crystallographica C, 1998; COD 2007864). The relaxed volume is 4.0% smaller. In the measured cell, the relaxed fractional coordinates put every atom within 0.07 Å of its measured place."], "notes_on_the_results": {"notes": ["Relaxed NaV₂O₅: space group Pmmn, 16 atoms in the primitive cell, 11.77 Å³ per atom, 3.61 g/cm³", "Neighbours: Na has 8 O (2 at 2.42, 4 at 2.51 and 2 at 2.57 Å). V has 5 O (1 at 1.61 and 4 at 1.80 to 1.98 Å) [VO₅ square pyramid]. O1 has 2 V at 1.80 Å (142° apart) and 2 Na at 2.42 Å. O2 has 3 V (2 at 1.91 and 1 at 1.98 Å) and 1 Na at 2.57 Å. O3 has 1 V at 1.61 Å and 2 Na at 2.51 Å. The shortest V–V distance is 3.03 Å, Na–V 3.31 Å and Na–Na 3.59 Å.", "Formation energy: −2.570 eV per atom, from bcc Na (space group Im-3m), bcc V (space group Im-3m) and O₂ molecules.", "Magnetism: antiferromagnetic, with no net moment. Spins are opposed in half of the V–V pairs at 3.03 Å and in none at 3.41 Å. The pairs that O bridges at over 140° are V–O–V at 3.41 Å (142°), all parallel; and V–O–V at 3.59 Å (141°), all opposed. The moments within atomic spheres, whose radii are about 0.4 of each atom's shortest bond and so grow with it, are V ±0.35, O1 ±0.07, O3 ±0.05 μB.", "This is the lowest state found from 14 collinear starts. On the structure relaxed from parallel spins, rougher runs with fewer k-points give the states these energies in meV per V, by the share of V–V pairs that are opposed: this order (half at 3.04 Å, none at 3.41 Å, all at 3.59 Å, half at 4.60 Å and all at 4.68 Å), −12.6; half at 3.04 Å, none at 3.41 Å, all at 3.59 Å, half at 4.60 Å and none at 4.68 Å, −12.5; parallel, 0; none at 3.04 Å, none at 3.41 Å, none at 3.59 Å, all at 4.60 Å and all at 4.68 Å, +0.1; half at 3.04 Å, all at 3.41 Å, all at 3.59 Å, half at 4.60 Å and all at 4.68 Å (0.2 μB on V), +85. With each relaxed and with the full k-points, this state lies 13.5 meV per V below parallel spins. The list leaves out further states, from +6.1 up. In the list, the state at +85 is a metal.", "Band gap (r²SCAN+D3): 0.89 eV, indirect. The least direct gap is 0.91 eV. That is in the zone of the magnetic cell, which is twice as large as the crystal's primitive cell and folds its bands."]}, "run_times": {"this_calculation": ["r²SCAN+D3 single point, 9 runs (16 atoms): from 5 s (72 k-points, light settings) to 1.9 min (72 k-points, spin-polarised, light settings) on 4 vCPUs (AMD EPYC), summing to 4.9 min.", "r²SCAN+D3 single point, 11 runs (spin-polarised): from 7 s (32 atoms, 40 k-points, light settings) to 70 s (32 atoms, 96 k-points) on 16 vCPUs, summing to 2.8 min.", "r²SCAN+D3 relaxation, 3 runs (spin-polarised): from 14 s (16 atoms, 100 k-points, 2 steps) to 73 s (16 atoms, 100 k-points, 9 steps) on 16 vCPUs, summing to 2.5 min.", "r²SCAN+D3 single point with band energies, 2 runs (32 atoms, 96 k-points, spin-polarised): 83 s (bands at 43 k-points) and 86 s (bands at 125 k-points) on 16 vCPUs (AMD EPYC).", "s-dftd3, D3 dispersion energies at several volumes (16 atoms): 1 s on 4 vCPUs (AMD EPYC).", "Together these used 2.5 vCPU-hours."]}}